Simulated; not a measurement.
{"formula": "Fe2Rh9Pd", "space_group": "P4/mmm", "property": "electric field gradients and quadrupole couplings", "method": {"name": "r²SCAN", "program": "our DFT code", "known_error": "In our tests on 74 crystals, none a known magnet or with a U, 83 quadrupole couplings lay typically 10% from the measured ones, but small ones can be far off, and in four salts with nearly degenerate d orbitals Fe's Mössbauer splittings were mostly 1.6 to 3 times too large."}, "notes": ["The gradients are for atoms at rest. Vzz is the tensor's principal value of largest size. A coupling is the size of eQVzz/h, for the isotope's tabulated quadrupole moment Q (Stone, IAEA, INDC(NDS)-0833, 2021). A site's number counts its element's sites in the structure's order.", "The gradient at Pd is what is left of large parts that cancel. In our repeats of gradients over 0.3 × 10²¹ V/m² that passed our other checks, our DFT code's and VASP's sizes differed by over a quarter at 3 of 36 sites of Pd and 12 of 55 of Pt.", "The gradients are those of the magnetic state, whose order, uneven filling of the orbitals or slight distortion can give a site a gradient or an asymmetry that the structure's symmetry forbids. Where it makes a site's atoms differ, the largest is given. An NQR line leaves out the hyperfine field of that order, which would split it.", "The remaining notes are on the crystal's structure and ground state.", "r²SCAN puts the magnetic metals Cr, Fe and Co too low in energy beside many of their compounds, so one that has been made can seem unstable, most of all where that element is among its competing phases.", "r²SCAN can give a metal moments that are too large, or that the real one lacks, and can choose the wrong order."], "caution": "Some of these results are doubtful; see the notes after them.", "structure": {"cell": {"a": 3.795, "c": 11.381}, "sites": [["Fe", "2g", 0, 0, 0.3344], ["Rh", "1c", 0.5, 0.5, 0], ["Rh", "2e", 0, 0.5, 0.5], ["Rh", "2h", 0.5, 0.5, 0.3357], ["Rh", "4i", 0, 0.5, 0.1719], ["Pd", "1a", 0, 0, 0]], "relaxed_in": "r²SCAN", "starting_structure": "a calculated one from the Alexandria database"}, "values": {"sites": {"Fe": {"Vzz_1e21_V_per_m2": -0.64, "asymmetry": 0.0}, "Rh1": {"Vzz_1e21_V_per_m2": null}, "Rh2": {"Vzz_1e21_V_per_m2": -1.1, "asymmetry": 0.02}, "Rh3": {"Vzz_1e21_V_per_m2": -0.62, "asymmetry": 0.0}, "Rh4": {"Vzz_1e21_V_per_m2": 1.5, "asymmetry": 0.03}, "Pd": {"Vzz_1e21_V_per_m2": -1.8, "asymmetry": 0.0, "Vzz_axis": "along c", "isotope": "105Pd", "quadrupole_coupling_size_MHz": 28.8, "highest_NQR_line_MHz": 8.63}}}, "ground_state": {"method": "r²SCAN", "program": "our DFT code", "energy_above_hull_meV_per_atom": 47, "magnetic_order": "antiferromagnetic"}, "notes_on_the_results": {"notes": ["In 10²¹ V/m², Vzz comes out as +0.67 (asymmetry 0.00) at Rh1. That isn't given as a value, since it changes much with the k-points.", "At Pd, a coarser mesh of k-points changes the gradient by 9%.", "By Löwdin's projections, Pd's d orbitals hold 9.18 electrons, and dxy + dx²−y² − (dxz + dyz)/2 − dz² is −0.04, with z along the axis of Vzz. These counts move charge from anions to cations, so they compare only between sites with like neighbours, and to about 0.03 electron. A positive imbalance makes Vzz more positive, but uneven p orbitals, which aren't counted, often outweigh it.", "At Fe, Rh2, Rh3 and Rh4, a coarser mesh of k-points may change the gradient by up to a quarter, or by 0.04 × 10²¹ V/m² where it is small."]}, "run_times": {"this_property": ["Our DFT code, r²SCAN single point with electric field gradients, 2 runs (12 atoms, spin-polarised): 76 s (1,152 k-points) and 82 s (486 k-points) on 16 vCPUs.", "Our DFT code, r²SCAN single point (12 atoms, 486 k-points, spin-polarised): 96 s on 16 vCPUs (Intel Xeon).", "Together these used 68 vCPU-minutes."]}}